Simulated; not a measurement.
{"material": "amorphous SiO₂/largely crystalline HfO₂ with an oxide layer of 75% Sm and 25% Zr", "family": "dipole layers between amorphous silica and largely crystalline hafnia", "design": {"dopant": "Zr", "codopant": "Sm", "share": 75}, "added_cations_1e14_per_cm2": {"Sm": 5.44, "Zr": 1.81}, "method": "Learned potentials made this structure. NEP89 quenched the two films, and PET-MAD relaxed them, and then, with every mass set to 25 u, melted the middle of the stack at 5000 K, held it at 3200 K for 4.5 ps, cooled it to 1400 K in 9 ps and then to 100 K, and relaxed it. r²SCAN in our DFT code at 500 eV (PAW, Γ point, dipole correction) then relaxed it for up to 12 steps, towards 0.12 eV/Å. Atoms tagged 0 stayed where the potentials put them, and those tagged 2 moved as one body. The undoped stacks' and crystalline oxides' values were calculated beforehand in our DFT code, with the same PAW files. A threshold shift is the vacuum step of a blank, which is the same stack with a layer of HfO₂, less this stack's. The learned potential is poor for open 4f shells, so it melted Y in place of Sm, and only the DFT relaxation tells the two apart. There Sm is trivalent, with its 4f electrons held in the core, so their levels are left out of the gap.", "check_against_measurements": "This method missed its check: for six elements, differences between mean shifts were 0.32 V off, where 0.25 was allowed and predicting no change gives 0.44. That supports a large change's direction, and not its size. The other quantities are unchecked. No measured shift was compared for Sm. No measured shift was compared for Zr.", "limits": "There is no silicon channel, gate metal or fixed charge, and the layer was put at the interface by hand. The potentials have no explicit long-range electrostatics. PET-MAD's energies favour large dipoles more than r²SCAN's do, so it probably exaggerates differences between layers. The slab's free faces can set its gap. The melt's height is fixed by an assumed volume for each oxide, which the added thickness mostly repeats.", "note": "This is one small glass. Its step scatters from glass to glass by 0.6 to 1.2 V, depending on the layer, so only the mean of many is a prediction. A state's shares are as our DFT code divides it among the atoms, and another division would give other shares.", "caution": "Some of these results are doubtful; see the notes after them.", "zero_of_the_shifts": "The blank only adds HfO₂ to HfO₂, which should shift nothing, yet its vacuum step lies 0.26 ± 0.05 V from that of the stack with no layer, for an unknown cause. So the zero of these shifts is unsure by about that much, and those from the blank were mostly more negative than the measured ones.", "threshold_shift_of_all_cells_V": {"mean": -0.406, "standard_error": 0.067, "cells": 128, "mean_from_the_stack_with_no_layer": -0.142}, "r2SCAN": {"vacuum_step_hafnia_less_silica_eV": -0.824, "slab_gap_eV": 4.136, "highest_filled_state_shares": {"O": 0.95, "Si": 0.0, "Hf": 0.04, "Zr": 0.0, "Sm": 0.0}, "lowest_empty_state_shares": {"O": 0.58, "Si": 0.07, "Hf": 0.12, "Zr": 0.03, "Sm": 0.2}, "threshold_shift_V": -1.12, "largest_force_left_eV_per_angstrom": 0.175, "dopants": {"Sm": {"effective_coordination_number": 5.55, "oxygen_bond_angstrom": 2.347, "share_of_its_oxygens_on_Si": 0.44, "share_of_its_oxygens_on_Hf": 0.48}, "Zr": {"effective_coordination_number": 4.56, "oxygen_bond_angstrom": 2.06, "share_of_its_oxygens_on_Si": 0.4, "share_of_its_oxygens_on_Hf": 0.4}}, "Si_O_Si_bridges": 41, "oxygens_on_one_Si": 14, "O_O_bonds": 0}, "structure_from_the_learned_potentials": {"cell_angstrom": [10.5, 10.5, 30.0], "elements": "O O O O O Si Si O Si Si Si Si O O O O O O Si O O O Si O Si Si O Si Si O O O O O O Si O O O O Si O O O O Si Si Si O O O Si Si Si O O O O O O O Si O O O Si O O Si Si O O Hf Hf O Hf Hf O Hf O O O O O Hf O O O O Hf O O Hf Hf Hf Hf Hf O Hf O O Hf Hf O O O O O O O O Hf O O Hf O Hf O O O O O Hf O O Hf O O O O O Hf O O O O Hf O Hf O O O Hf O Zr O Sm O Sm O O Sm O O O O Sm O Sm O O Zr Sm O O", "tags": "111000101010110100111100010011000101110011101011010100111101110001110000212121122211121111122121111122212111222222222221211111122122211121121222111111111111111111111", "positions_angstrom": [[7.104, 1.338, 14.925], [10.406, 8.314, 8.958], [9.183, 9.851, 10.792], [3.056, 2.138, 5.604], [9.836, 2.84, 7.897], [6.588, 8.017, 8.853], [8.607, 4.134, 12.383], [6.633, 6.939, 7.649], [3.107, 7.038, 10.274], [5.746, 5.693, 7.161], [5.825, 1.682, 13.979], [9.728, 3.36, 6.342], [7.51, 7.109, 12.77], [3.838, 1.076, 18.813], [7.892, 8.933, 8.699], [5.798, 1.26, 12.417], [4.562, 0.267, 6.771], [6.863, 2.815, 7.837], [7.763, 6.548, 11.246], [4.028, 0.656, 10.654], [8.558, 2.598, 12.872], [6.662, 7.233, 10.276], [1.737, 2.535, 6.438], [1.404, 1.349, 7.514], [3.181, 6.99, 7.017], [0.151, 6.924, 9.787], [0.522, 5.616, 8.846], [4.098, 9.515, 7.638], [7.463, 6.291, 14.19], [10.214, 0.4, 14.238], [2.936, 9.624, 8.789], [5.341, 8.984, 8.527], [10.031, 4.957, 6.467], [1.088, 2.271, 12.477], [1.696, 6.51, 6.616], [3.116, 9.826, 10.406], [1.514, 7.056, 10.667], [0.382, 9.221, 19.034], [3.284, 7.019, 8.651], [5.412, 4.876, 8.523], [0.675, 10.22, 15.389], [1.758, 10.001, 11.2], [2.644, 4.924, 13.231], [1.871, 3.975, 7.206], [3.874, 3.049, 12.01], [6.883, 3.196, 6.242], [0.711, 3.154, 11.17], [4.814, 1.901, 11.286], [3.531, 8.483, 6.515], [3.835, 5.758, 10.993], [0.426, 2.668, 5.482], [3.1, 4.527, 11.75], [5.512, 3.273, 8.637], [0.095, 1.511, 8.469], [9.288, 6.763, 10.69], [7.773, 7.164, 15.49], [0.354, 1.928, 10.073], [4.426, 1.214, 14.707], [6.562, 4.777, 6.112], [3.78, 8.394, 10.868], [5.771, 3.305, 13.92], [9.274, 9.482, 9.247], [9.449, 0.382, 8.371], [4.343, 6.039, 6.437], [8.344, 2.953, 5.634], [5.42, 4.275, 15.15], [5.597, 2.717, 10.138], [1.233, 8.692, 15.16], [0.892, 5.282, 7.307], [4.426, 1.811, 6.395], [4.299, 2.592, 7.818], [5.72, 2.302, 5.547], [7.422, 1.712, 24.088], [7.01, 2.026, 16.898], [2.17, 0.568, 24.508], [0.374, 7.786, 20.414], [3.922, 1.718, 24.088], [5.74, 9.318, 20.888], [9.214, 0.092, 19.19], [2.167, 5.822, 24.516], [0.419, 2.972, 22.509], [9.17, 8.262, 24.457], [5.529, 6.707, 20.329], [5.713, 0.306, 17.06], [3.882, 2.77, 20.39], [5.674, 0.568, 24.511], [3.99, 4.058, 18.813], [7.342, 6.588, 18.611], [4.524, 8.574, 15.596], [7.392, 2.694, 20.449], [9.131, 1.526, 20.602], [0.417, 5.497, 22.701], [3.917, 6.972, 24.085], [2.053, 0.166, 19.26], [9.17, 9.629, 22.979], [5.714, 5.198, 18.863], [7.402, 7.873, 20.343], [5.695, 4.091, 20.83], [0.418, 2.777, 20.382], [9.122, 6.793, 20.611], [9.167, 5.82, 24.518], [0.419, 1.715, 24.088], [5.671, 9.633, 22.983], [2.412, 9.54, 17.519], [5.669, 5.824, 24.515], [2.301, 9.381, 20.812], [2.165, 1.638, 20.672], [4.594, 8.864, 18.697], [7.422, 0.247, 22.69], [5.669, 3.01, 24.463], [9.17, 3.006, 24.471], [2.169, 9.636, 22.979], [2.166, 8.263, 24.451], [0.419, 8.223, 22.498], [7.42, 6.969, 24.088], [0.419, 0.25, 22.693], [9.169, 4.379, 22.996], [7.429, 2.97, 22.509], [5.666, 8.264, 24.457], [0.394, 3.98, 18.781], [3.92, 8.224, 22.499], [6.189, 3.783, 16.478], [0.927, 8.214, 17.182], [2.087, 6.581, 16.786], [5.64, 1.572, 20.567], [5.664, 0.054, 19.182], [2.161, 4.121, 20.827], [7.424, 8.219, 22.501], [3.918, 5.496, 22.702], [5.876, 5.751, 14.545], [3.923, 0.25, 22.695], [5.67, 4.384, 22.993], [2.171, 3.009, 24.463], [4.967, 6.279, 17.304], [9.129, 4.045, 20.843], [7.293, 3.841, 18.763], [0.418, 6.971, 24.085], [2.287, 6.918, 20.091], [3.989, 7.994, 20.4], [9.168, 0.563, 24.509], [9.112, 9.338, 20.811], [7.421, 5.496, 22.702], [2.167, 4.382, 22.992], [3.921, 2.972, 22.506], [9.451, 2.293, 14.716], [7.451, 9.213, 18.775], [9.111, 5.248, 18.969], [10.004, 4.178, 11.526], [2.468, 2.846, 14.266], [2.003, 0.705, 15.468], [0.531, 3.271, 15.016], [6.368, 7.938, 17.004], [8.434, 4.957, 13.855], [3.839, 4.314, 15.468], [0.402, 1.244, 18.888], [1.95, 4.045, 10.685], [0.068, 0.316, 11.982], [0.173, 6.777, 18.514], [3.544, 6.534, 15.303], [7.439, 1.229, 18.769], [8.878, 2.317, 16.617], [3.873, 10.299, 16.21], [2.1, 5.257, 18.628], [10.226, 9.925, 16.7], [7.562, 4.918, 11.404]]}, "structure_after_r2SCAN": {"cell_angstrom": [10.5, 10.5, 30.0], "elements": "O O O O O Si Si O Si Si Si Si O O O O O O Si O O O Si O Si Si O Si Si O O O O O O Si O O O O Si O O O O Si Si Si O O O Si Si Si O O O O O O O Si O O O Si O O Si Si O O Hf Hf O Hf Hf O Hf O O O O O Hf O O O O Hf O O Hf Hf Hf Hf Hf O Hf O O Hf Hf O O O O O O O O Hf O O Hf O Hf O O O O O Hf O O Hf O O O O O Hf O O O O Hf O Hf O O O Hf O Zr O Sm O Sm O O Sm O O O O Sm O Sm O O Zr Sm O O", "tags": "111000101010110100111100010011000101110011101011010100111101110001110000212121122211121111122121111122212111222222222221211111122122211121121222111111111111111111111", "positions_angstrom": [[7.352, 1.579, 14.802], [10.432, 8.319, 8.944], [9.18, 9.794, 10.788], [3.056, 2.138, 5.604], [9.836, 2.84, 7.897], [6.588, 8.017, 8.853], [8.719, 4.0, 12.14], [6.633, 6.939, 7.649], [3.117, 7.016, 10.255], [5.746, 5.693, 7.161], [5.992, 1.779, 13.954], [9.728, 3.36, 6.342], [7.608, 6.935, 12.736], [4.192, 0.571, 18.379], [7.892, 8.933, 8.699], [5.958, 1.325, 12.395], [4.562, 0.267, 6.771], [6.863, 2.815, 7.837], [7.801, 6.474, 11.177], [4.156, 0.568, 10.678], [8.788, 2.458, 12.577], [6.679, 7.213, 10.273], [1.737, 2.535, 6.438], [1.404, 1.349, 7.514], [3.181, 6.99, 7.017], [0.173, 6.928, 9.768], [0.522, 5.616, 8.846], [4.098, 9.515, 7.638], [7.735, 6.122, 14.143], [10.312, 0.702, 14.414], [2.936, 9.624, 8.789], [5.341, 8.984, 8.527], [10.031, 4.957, 6.467], [1.175, 2.336, 12.445], [1.696, 6.51, 6.616], [3.127, 9.826, 10.412], [1.531, 7.018, 10.675], [0.819, 8.72, 18.778], [3.284, 7.019, 8.651], [5.412, 4.876, 8.523], [0.795, 10.319, 15.406], [1.788, 10.067, 11.213], [2.733, 4.933, 13.057], [1.871, 3.975, 7.206], [3.948, 2.997, 11.947], [6.883, 3.196, 6.242], [0.811, 3.131, 11.087], [4.919, 1.848, 11.266], [3.531, 8.483, 6.515], [3.909, 5.733, 10.898], [0.426, 2.668, 5.482], [3.197, 4.454, 11.606], [5.512, 3.273, 8.637], [0.095, 1.511, 8.469], [9.311, 6.747, 10.648], [8.295, 6.891, 15.397], [0.386, 1.901, 10.053], [4.658, 1.205, 14.708], [6.562, 4.777, 6.112], [3.756, 8.368, 10.901], [5.748, 3.399, 13.894], [9.281, 9.478, 9.238], [9.449, 0.382, 8.371], [4.343, 6.039, 6.437], [8.344, 2.953, 5.634], [5.505, 4.316, 15.206], [5.653, 2.691, 10.114], [1.164, 8.819, 14.83], [0.892, 5.282, 7.307], [4.426, 1.811, 6.395], [4.299, 2.592, 7.818], [5.72, 2.302, 5.547], [7.88, 1.132, 23.79], [7.298, 1.945, 16.865], [2.627, -0.011, 24.21], [0.833, 7.193, 20.074], [4.379, 1.139, 23.79], [6.182, 8.817, 20.575], [9.67, -0.406, 18.887], [2.624, 5.242, 24.218], [0.876, 2.392, 22.211], [9.627, 7.682, 24.159], [6.043, 6.236, 20.262], [6.145, 0.102, 16.813], [4.274, 2.259, 20.114], [6.132, -0.011, 24.213], [4.418, 3.484, 18.543], [7.651, 6.04, 18.315], [4.714, 8.488, 15.362], [7.912, 2.133, 20.19], [9.594, 0.967, 20.362], [0.874, 4.918, 22.403], [4.374, 6.392, 23.788], [2.484, -0.375, 19.03], [9.627, 9.05, 22.681], [6.066, 4.71, 18.817], [7.882, 7.338, 20.058], [6.11, 3.576, 20.592], [0.938, 2.33, 20.068], [9.592, 6.207, 20.184], [9.624, 5.24, 24.22], [0.876, 1.135, 23.791], [6.128, 9.054, 22.685], [2.651, 9.179, 17.151], [6.126, 5.245, 24.217], [2.771, 8.79, 20.525], [2.642, 1.066, 20.42], [4.911, 8.536, 18.409], [7.879, -0.333, 22.392], [6.126, 2.431, 24.165], [9.628, 2.427, 24.173], [2.626, 9.056, 22.681], [2.624, 7.684, 24.153], [0.876, 7.644, 22.2], [7.877, 6.39, 23.79], [0.876, -0.329, 22.395], [9.626, 3.8, 22.698], [7.886, 2.39, 22.212], [6.123, 7.685, 24.159], [1.036, 3.541, 18.472], [4.378, 7.644, 22.201], [6.284, 3.704, 16.461], [1.079, 7.975, 16.795], [2.269, 6.53, 16.087], [6.072, 1.084, 20.217], [6.145, -0.413, 18.902], [2.638, 3.539, 20.612], [7.882, 7.639, 22.203], [4.376, 4.917, 22.404], [6.121, 5.782, 14.686], [4.38, -0.33, 22.397], [6.127, 3.805, 22.695], [2.629, 2.43, 24.165], [4.935, 6.001, 17.721], [9.581, 3.491, 20.448], [7.58, 3.276, 18.522], [0.875, 6.392, 23.787], [2.719, 6.362, 19.69], [4.432, 7.433, 20.05], [9.626, -0.016, 24.211], [9.533, 8.759, 20.496], [7.879, 4.916, 22.404], [2.624, 3.803, 22.694], [4.379, 2.392, 22.208], [9.619, 2.653, 14.615], [7.811, 8.714, 18.474], [9.58, 4.647, 18.392], [10.138, 4.22, 11.363], [2.67, 2.761, 14.246], [2.19, 0.7, 15.498], [0.765, 3.497, 15.006], [6.488, 7.472, 16.833], [8.572, 4.712, 13.7], [3.92, 4.488, 15.444], [0.872, 0.771, 18.659], [2.074, 3.96, 10.534], [-0.006, 0.322, 12.104], [0.587, 6.359, 18.025], [3.505, 6.712, 14.437], [7.971, 0.776, 18.457], [9.09, 2.668, 16.501], [4.188, 10.208, 16.185], [2.731, 4.971, 17.828], [10.372, 9.843, 16.7], [7.633, 4.828, 11.251]]}, "notes_on_the_results": {"known_limit": "Where our DFT code holds a lanthanide's 4f shell in the core, it uses pslibrary's PAW files with an added f projector. That projector was set by agreement with VASP, so a repeat in VASP isn't wholly independent. "}, "run_times": ["melt and quench of 2 cells with the learned potential PET-MAD, 64 runs (165 atoms): 2,221 to 6,675 s each on 4 vCPUs (AMD EPYC, Intel Xeon).", "r²SCAN relaxation in our DFT code, 128 runs (165 atoms): 161 to 1,222 s each on 16 vCPUs (AMD EPYC, Intel Xeon).", "HSE06 single point in our DFT code, 4 runs (165 atoms): 526 to 1,057 s each on 16 vCPUs (AMD EPYC, Intel Xeon)."]}